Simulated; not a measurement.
{"formula": "Ta2Pd8Al", "space_group": "Immm", "property": "plasma frequency and Fermi velocity", "method": {"name": "r²SCAN", "program": "The DFT code and BoltzTraP2 26.3.1", "known_error": "In our tests on 28 metals, its plasma frequencies missed the measured ones by 13% in the median and were mostly too high, most of all in the magnets Fe and FeSn, at 1.7 and 2.6 times the measured."}, "notes": ["BoltzTraP2 interpolated the bands from 598 irreducible k-points. The sums over the Fermi surface are at 300 K, without spin–orbit coupling. The plasma frequency is Drude's, unscreened. All electrons are taken to have one mean free path λ, which isn't calculated. Correlations that make electrons heavier are left out."], "values": {"plasma_frequency_eV": 3.15, "rms_fermi_velocity_1e5_m_per_s": 4.09, "resistivity_times_mean_free_path_1e-16_ohm_m2": 22.4, "lowest_plasma_frequency_eV": 1.85, "highest_plasma_frequency_eV": 3.66, "resistivity_times_mean_free_path_along_best_axis_1e-16_ohm_m2": 16.6, "resistivity_times_mean_free_path_along_worst_axis_1e-16_ohm_m2": 63.2}, "structure": {"cell": {"a": 4.516, "b": 5.664, "c": 13.32}, "sites": [["Ta", "4i", 0, 0, 0.1886], ["Pd", "4g", 0, 0.243, 0], ["Pd", "4j", 0.5, 0, 0.3178], ["Pd", "8l", 0, 0.2631, 0.3611], ["Al", "2c", 0.5, 0.5, 0]], "relaxed_in": "r²SCAN", "starting_structure": "a calculated one from the Alexandria database"}, "ground_state": {"method": "r²SCAN", "program": "dft", "energy_above_hull_meV_per_atom": 95, "magnetic_order": "none"}, "notes_on_the_results": {"notes": ["The plasma frequency is 3.66 eV along a, 3.61 along b and 1.85 along c, with a root mean square of 3.15. On their own k-mesh, these sums have 0.35 states per eV and atom at the Fermi level.", "The resistivity times λ is 16.6 × 10⁻¹⁶ Ω m² along a, 17.4 along b and 63.2 along c, with a harmonic mean of 22.4."]}, "run_times": {"this_property": ["r²SCAN single point with band energies, 5 runs (11 atoms, 243 k-points): from 10 s (bands at 93 k-points) to 41 s (bands at 320 k-points) on 16 vCPUs, summing to 1.9 min.", "BoltzTraP2, band interpolation and Boltzmann transport, 3 runs (11 atoms, 5 bands): from 4 s (93 irreducible k-points) to 6 s (598 irreducible k-points) on 4 vCPUs (AMD EPYC), summing to 14 s.", "Together these used 32 vCPU-minutes."]}}